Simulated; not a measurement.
{"formula": "BiPSe4", "space_group": "C2/c", "property": "spin–orbit splittings at the band edges", "method": {"name": "r²SCAN with spin–orbit coupling", "program": "our DFT code", "known_error": "In our tests on 11 semiconductors with no atom heavier than tellurium, r²SCAN's split-off energies were typically 5% under the measured ones (in Carrier and Wei, arXiv:cond-mat/0403409), while its gaps are usually too narrow, and its spin splittings have had only one test against measurement (Sakano et al., arXiv:1205.3005)."}, "notes": ["The bands, and so the gap, were made self-consistent with spin–orbit coupling, with no atom moved.", "The crystal has an inversion, which with time reversal keeps every level twofold, so no band's spins are split.", "Coordinates of k are in the reciprocal axes of the conventional cell.", "The remaining notes are on the crystal's structure and ground state.", "Without spin–orbit coupling, the gap in r²SCAN+rVV10 of a compound of Pb, Bi or Po can be far wider than the real one, as it is in PbTe and Bi₂Te₃.", "With spin–orbit coupling a gap in r²SCAN+rVV10 is usually too narrow, so it needn't be nearer the real one than the gap without."], "structure": {"cell": {"a": 6.839, "b": 12.096, "c": 9.357, "beta": 109.14}, "sites": [["Bi", "4e", 0, 0.1587, 0.25], ["P", "4e", 0, 0.6085, 0.25], ["Se", "8f", 0.0682, 0.2874, 0.5789], ["Se", "8f", 0.2236, 0.0018, 0.1525]], "relaxed_in": "r²SCAN+rVV10", "starting_structure": "a calculated one from the Alexandria database"}, "values": {"r²SCAN_gap_without_the_coupling_eV": 0.86, "r²SCAN_gap_with_the_coupling_eV": 0.69, "valence_top_at": "near k = (0.15, 0.02, −0.23)", "conduction_bottom_at": "near k = (0.46, 0.01, −0.46)", "valence_spin_splitting_meV": 0, "valence_spin_splitting_coefficient_α_eV_Å": 0, "conduction_spin_splitting_meV": 0, "conduction_spin_splitting_coefficient_α_eV_Å": 0}, "ground_state": {"method": "r²SCAN+rVV10", "program": "our DFT code", "energy_above_hull_meV_per_atom": 133, "magnetic_order": "none"}, "repeats": [{"of": "a study of the band edges with spin–orbit coupling", "report": ["VASP calculated the crystal again in r²SCAN with spin–orbit coupling, self-consistently and with no atom moved. VASP's levels were taken at the k-points of our DFT code's edges. The bands without the coupling are our DFT code's.", "Band gap with the coupling: 0.71 eV, indirect, from a point near k = (0.15, 0.02, −0.23) to a point near k = (0.46, 0.01, −0.46). Here k is in the reciprocal axes of the conventional cell.", "Without the coupling, neither edge is a threefold level that lies clear of the other bands, so no split-off energy is given.", "The crystal has an inversion, which with time reversal keeps every level twofold, so no band's spins are split."]}], "notes_on_the_results": {"notes": ["Without the coupling, neither edge is a threefold level that lies clear of the other bands, so no split-off energy is given."]}, "run_times": {"this_property": ["Our DFT code, r²SCAN single point, 2 runs (12 atoms): 9 s (24 k-points) and 23 s (120 k-points) on 4 vCPUs (AMD EPYC).", "Our DFT code, r²SCAN single point with band energies, 2 runs (12 atoms, 80 k-points): 12 s (bands at 51 k-points) and 15 s (bands at 128 k-points) on 16 vCPUs (AMD EPYC).", "Our DFT code, r²SCAN+SOC single point with band energies (12 atoms, 45 k-points, with a search for the band edges over many further k-points): 28 s on 16 vCPUs (AMD EPYC).", "Together these used 17 vCPU-minutes."]}}